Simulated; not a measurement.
{"formula": "AlNb4Te4Se4", "space_group": "F-43m", "property": "refractive index and optical absorption", "method": {"name": "r²SCAN+rVV10 by independent particles, moved to HSE06's gap, without excitons, local fields, phonons or spin–orbit coupling", "program": "dft", "known_error": "We have no test on magnets, and in our tests on 54 other crystals with direct gaps over 1.2 eV, it missed the refractive index measured below the gap by 3% on average."}, "notes": ["In a magnet one shift for all transitions is crude, and those within an ion's own shell, which colour many such crystals, are missing. Its magnetic order, with its orbitals, has less symmetry than the given structure, and so adds to any difference between polarisations. Domains, or warmth, would average that part out. If p, d or f levels of Te form a band edge, spin–orbit coupling mixes them, which can brighten a weak or forbidden transition, though not one that parity forbids.", "Spin–orbit coupling, which is left out, may change the gap and this spectrum.", "The onsets share the error of HSE06's gap. We have no test on such magnets, and in our tests on 44 magnetic insulators of 3d metals HSE06 missed the measured gap by 0.7 eV on average.", "Coordinates of k are in the reciprocal axes of the conventional cell.", "The remaining notes are on the crystal's structure and ground state.", "r²SCAN+rVV10 can choose the wrong magnetic order, or give one to a crystal that really has none."], "caution": "Some of these results are doubtful; see the notes after them.", "structure": {"cell": {"a": 10.976}, "sites": [["Al", "4a", 0, 0, 0], ["Nb", "16e", 0.4024, 0.4024, 0.4024], ["Te", "16e", 0.1353, 0.1353, 0.1353], ["Se", "16e", 0.63, 0.63, 0.63]], "relaxed_in": "r²SCAN+rVV10", "starting_structure": "a calculated one, made by putting other elements into a structure from the Materials Project or the Crystallography Open Database and relaxing it with the learned potential PET-OMat"}, "values": {"refractive_index_at_long_wavelengths": 3.56, "electronic_permittivity": 12.7, "refractive_index_at_589_nm": 3.14, "abbe_number": null, "onset_of_direct_absorption_at_1_per_μm_eV": 1.09, "onset_above_band_gap_eV": 0.19, "onset_of_direct_absorption_at_10_per_μm_eV": 1.18, "direct_absorption_at_589_nm_per_μm": 19, "efficiency_of_an_ideal_solar_cell_0.5_μm_thick_by_direct_absorption_percent": 24.9}, "ground_state": {"method": "r²SCAN+rVV10", "program": "dft", "energy_above_hull_meV_per_atom": 0, "magnetic_order": "ferromagnetic", "kind_of_order_is_decided_in_this_method": false}, "notes_on_the_results": {"notes": ["Every transition is moved up by 0.50 eV, which makes the least direct gap 1.09 eV, as in HSE06. The band gap in HSE06 is 0.90 eV, and without a phonon or the flip of a spin nothing is absorbed between the two.", "The transition across r²SCAN+rVV10's least direct gap, at a point near k = (0.62, 0.1, 0.1), is weak: its Kane energy 2|p|²/m is 0.09 eV, as a mean over polarisations. The first transition at that point whose mean Kane energy is 1 eV or more lies 2.07 eV higher. But absorption is strong just above that gap, so the transition across the least direct gap doesn't describe the edge.", "Up to 8 eV, the mean ε₂, smoothed by 0.1 eV, has peaks of 10 at 1.6 eV, 15 at 4.0 eV and 13 at 5.8 eV.", "Light of 589 nm lies above the direct gap, so the index there is the real part of a complex one, which we haven't tested and which can change fast with the wavelength. The mean index doesn't rise from 656 nm to 486, where it is 3.50 and 3.11, so it has no Abbe number.", "Sunlight (AM1.5G) offers 52.1 mA/cm² above the band gap of 0.90 eV, of which a film 500 nm thick on a mirror, with no reflection at its front, absorbs 44.2 by direct transitions. With only the radiative loss of a perfect absorber with that gap, a film's efficiency would be 24.9%.", "The order of its spins splits polarisations that the given structure makes alike, so the spread of the onsets is unsure, and the birefringence may owe something to that order.", "HSE06 can hold up moments and open a false gap in a compound of a 4d or 5d metal that is really a metal, as many ruthenates and molybdates are.", "The remaining notes are on the crystal's structure and ground state.", "The magnetic order is undecided, since the orders that were compared may have ended in different structures or states.", "In its magnetic order, a distortion strains the crystal by up to 1.3% and shifts atoms by up to 0.10 Å, which is averaged out in the structure that is given.", "In r²SCAN+rVV10, a gap as narrow as this crystal's is often half the real one, or less."]}, "run_times": {"this_property": ["HSE06 single point with band energies (13 atoms, 3×3×3 k-mesh, bands at 6 k-points, spin-polarised): 91 s on 16 vCPUs (AMD EPYC).", "PBEsol+U single point (13 atoms, 2×2×2 k-mesh, spin-polarised): 8 s on 4 vCPUs (AMD EPYC).", "HSE06 single point (13 atoms, 3×3×3 k-mesh, spin-polarised): 59 s on 16 vCPUs (AMD EPYC).", "r²SCAN+rVV10 single point with independent-particle optics (13 atoms, 128 k-points, 173 bands, k·p interpolation between the k-points, spin-polarised): 44 s on 16 vCPUs (AMD EPYC).", "r²SCAN+rVV10 single point with independent-particle optics (13 atoms, 128 k-points, 1 k-point for the optics, 40 empty bands, spin-polarised): 48 s on 16 vCPUs (AMD EPYC).", "Together these used 65 vCPU-minutes."]}}